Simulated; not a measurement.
{"formula": "Li2PbPdCl8", "space_group": "P-1", "property": "Bader charges", "method": {"name": "r²SCAN+rVV10, with Bader's analysis of the density", "program": "our DFT code", "known_error": "In our tests on over 100 crystals, our DFT code's and VASP's mean charges of an element differed by 0.01 e in the median, and by about 0.3 e at most, in perchlorates, where our DFT code's match a calculation with all the electrons."}, "notes": ["Sites are numbered by element in the order of the structure's list, and are given only where an element's atoms differ by 0.05 e or more.", "A Bader charge is not an oxidation state: in a salt it's usually smaller, and in an alloy it also counts how the atoms share the space.", "Our own script averages the atoms' charges, and gives any maximum of the density on a bond between two like atoms of a non-metal or metalloid to those atoms.", "The values leave out spin–orbit coupling."], "caution": "The crystal's structure or ground state is in some doubt; see the notes after the results.", "values": {"mean_charges_e": {"Li": 0.91, "Pb": 1.37, "Pd": 1.04, "Cl": -0.53}, "charges_of_unlike_sites_e": {"Cl1": -0.47, "Cl2": -0.4, "Cl3": -0.46, "Cl4": -0.78}, "mean_basin_volumes_Å3": {"Li": 3.8, "Pb": 24.8, "Pd": 12.6, "Cl": 29.3}}, "structure": {"cell": {"a": 6.164, "b": 6.264, "c": 7.896, "alpha": 68.24, "beta": 83.4, "gamma": 81.19}, "sites": [["Li", "2i", 0.478, 0.5062, 0.795], ["Pb", "1a", 0, 0, 0], ["Pd", "1g", 0, 0.5, 0.5], ["Cl", "2i", 0.0705, 0.498, 0.7858], ["Cl", "2i", 0.1599, 0.8431, 0.3639], ["Cl", "2i", 0.3392, 0.2839, 0.4901], ["Cl", "2i", 0.4289, 0.7935, 0.9283]], "relaxed_in": "r²SCAN+rVV10", "starting_structure": "a calculated one from the Alexandria database"}, "ground_state": {"method": "r²SCAN+rVV10", "program": "our DFT code", "energy_above_hull_meV_per_atom": 76, "magnetic_order": "none"}, "notes_on_the_results": {"notes": ["The remaining notes are on the crystal's structure and ground state.", "In our tests on compounds of Rh, Ir, Pd, Pt or Au with oxygen or a halogen, so narrow a gap in r²SCAN+rVV10 was typically 45 to 65% narrower than HSE06's, which may itself be too wide."]}, "run_times": {"this_property": ["Our DFT code, r²SCAN+rVV10 single point with Bader charges (12 atoms, 144 k-points): 10 s on 16 vCPUs (Intel Xeon)."]}}